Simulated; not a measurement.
{"material": "amorphous Fe₇₂B₂₈", "nominal_atomic_percent": {"B": 28.0, "Fe": 72.0}, "how_its_cells_were_made": "The learned potential PET-OMat-S 1.0 cooled 4 melts of about 100 atoms (starting temperature 2500 to 2700 K) at 68 to 75 K/ps, with its pressure corrected to DFT's, to 45% of their starting temperature, and then to 300 K in a few ps. VASP, in r²SCAN at one k-point, with collinear spin from a ferromagnetic start, then relaxed each glass's atoms and volume at 0 K. So fast a quench leaves more disorder than a real glass has, and the composition may really crystallise or unmix.", "cell": "Number 2 of 4. One cell's values scatter about the glass's.", "atoms_in_the_cell": {"B": 28, "Fe": 72}, "structure": {"method": "A learned potential's quench, relaxed in r²SCAN by VASP.", "cubic_cell_side_angstrom": 9.993, "positions_angstrom": {"B": [[4.8, 2.59, 3.6], [0.19, 5.27, 3.86], [3.14, 2.55, 8.58], [4.9, 8.18, 6.95], [0.32, 8.98, 0.65], [6.5, 4.17, 0.27], [7.39, 0.93, 1.68], [6.62, 6.47, 3.65], [4.28, 5.58, 8.82], [6.69, 7.33, 9.67], [3.63, 4.26, 3.55], [1.77, 9.05, 4.71], [1.1, 8.57, 6.37], [1.38, 5.08, 0.11], [0.13, 2.3, 0.73], [1.33, 2.55, 5.25], [4.02, 5.51, 4.96], [7.57, 0.47, 8.49], [3.27, 6.94, 1.51], [3.3, 0.2, 2.02], [6.6, 9.35, 2.25], [6.61, 4.84, 6.39], [1.1, 2.52, 2.14], [7.78, 3.81, 9.1], [7.88, 9.0, 5.94], [7.41, 6.38, 6.77], [4.82, 2.08, 8.47], [0.67, 4.74, 7.42]], "Fe": [[8.1, 5.69, 0.12], [5.27, 5.99, 0.63], [3.78, 0.37, 4.32], [4.8, 7.86, 8.95], [0.6, 8.61, 2.85], [7.39, 0.33, 3.96], [8.17, 3.04, 1.02], [1.4, 1.03, 8.86], [9.45, 1.77, 5.15], [2.99, 4.85, 1.41], [3.35, 7.6, 5.2], [9.67, 9.45, 4.97], [2.49, 8.83, 0.5], [2.03, 2.99, 0.26], [8.67, 8.1, 9.55], [6.96, 8.23, 7.67], [8.51, 4.82, 7.45], [6.65, 9.5, 0.14], [5.6, 1.86, 5.36], [9.04, 6.5, 2.65], [4.63, 6.16, 2.99], [5.15, 3.68, 1.89], [1.6, 2.82, 7.22], [2.71, 6.74, 9.45], [8.16, 5.68, 4.93], [3.2, 2.29, 2.32], [1.34, 0.66, 1.3], [5.26, 0.89, 2.24], [3.83, 0.89, 9.98], [7.62, 3.24, 5.56], [0.97, 6.94, 1.1], [3.02, 8.92, 7.6], [2.92, 8.4, 3.02], [2.09, 6.04, 3.29], [6.88, 2.47, 3.11], [0.59, 7.09, 4.84], [1.52, 3.69, 3.61], [0.14, 6.15, 8.88], [0.19, 4.47, 1.67], [3.34, 2.73, 5.04], [5.41, 8.37, 3.62], [7.91, 7.98, 4.21], [8.97, 2.24, 7.72], [5.53, 0.21, 7.99], [9.29, 1.47, 2.69], [4.56, 3.72, 9.59], [3.92, 6.36, 7.07], [6.37, 1.93, 9.96], [1.53, 0.98, 3.71], [4.78, 8.45, 1.27], [1.59, 6.7, 7.1], [9.32, 9.82, 7.42], [5.71, 9.39, 5.63], [8.98, 0.72, 0.03], [6.27, 5.53, 8.37], [4.4, 3.91, 7.01], [8.81, 3.76, 3.52], [2.45, 4.62, 8.44], [2.2, 4.86, 5.69], [9.93, 3.72, 9.23], [5.78, 4.43, 4.39], [5.76, 6.68, 5.57], [0.91, 8.55, 8.66], [9.18, 7.43, 6.87], [6.52, 2.95, 7.66], [3.65, 1.29, 7.0], [7.13, 4.97, 2.29], [1.57, 0.61, 6.18], [8.63, 9.18, 1.91], [6.93, 7.39, 1.75], [7.46, 0.88, 6.47], [9.93, 4.14, 5.66]]}}, "density": {"method": "The volume that VASP's r²SCAN gave after the learned potential's quench.", "known_error": "Against 31 measured amorphous metals it was 3% high on average, and its root-mean-square error in a change was 9%.", "g_per_cm3": 7.19}}